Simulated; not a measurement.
{"formula": "C12H14Cl4N2O2U", "space_group": "P-1", "property": "refractive index and optical absorption", "method": {"name": "r²SCAN with spin–orbit coupling, by independent particles, with the shift that would give HSE06's gap without the coupling, and without excitons, local fields or phonons", "program": "dft", "known_error": "In our tests it missed 15 measured gaps of compounds of Tl, Pb or Bi by 0.4 eV on average, mostly too low, and eight refractive indices were 4% too high."}, "notes": ["Each transition is smeared by 0.1 eV, which limits how well an onset is placed.", "The onsets rest on HSE06's gap, which is too narrow in such crystals, and leave out excitons, which lower a real edge and so take back much of that error, or reverse it. In our two tests, that gap lay 0.3 and 0.4 eV above the measured edge of absorption.", "The remaining notes are on the crystal's structure and ground state.", "In a crystal of molecules, the gap in r²SCAN+rVV10 was typically 35 to 45% narrower than by G₀W₀ in our tests.", "With spin–orbit coupling a gap in r²SCAN+rVV10 is usually too narrow, so it needn't be nearer the real one than the gap without."], "values": {"refractive_index_at_long_wavelengths": 1.73, "electronic_permittivity": 2.99, "refractive_index_at_589_nm": 1.76, "refractive_index_at_589_nm_by_polarisation": {"at 41° from c": 1.61, "at 31° from b": 1.81, "at 48° from a": 1.85}, "birefringence_at_long_wavelengths": 0.217, "birefringence_at_589_nm": 0.24, "abbe_number": 32, "onset_of_direct_absorption_at_1_per_μm_eV": 4.37, "onset_above_band_gap_eV": 0.38, "onset_of_direct_absorption_at_10_per_μm_eV": 4.56, "direct_absorption_at_589_nm_per_μm": 0, "efficiency_of_an_ideal_solar_cell_0.5_μm_thick_by_direct_absorption_percent": 0.0}, "structure": {"cell": {"a": 6.857, "b": 8.209, "c": 8.556, "alpha": 83.5, "beta": 71.83, "gamma": 65.57}, "sites": [["N", "2i", 0.4743, 0.2853, 0.7783], ["H", "2i", 0.0832, 0.4886, 0.6483], ["H", "2i", 0.0964, 0.7938, 0.5612], ["H", "2i", 0.1953, 0.318, 0.4969], ["H", "2i", 0.2986, 0.5095, 0.9309], ["H", "2i", 0.3453, 0.9355, 0.3766], ["H", "2i", 0.3792, 0.2225, 0.8539], ["H", "2i", 0.4689, 0.3295, 0.2392], ["U", "1a", 0, 0, 0], ["C", "2i", 0.1141, 0.4626, 0.5183], ["C", "2i", 0.2262, 0.723, 0.4524], ["C", "2i", 0.2614, 0.5504, 0.4134], ["C", "2i", 0.3608, 0.8034, 0.3539], ["C", "2i", 0.4343, 0.4638, 0.2737], ["C", "2i", 0.4348, 0.4506, 0.8213], ["O", "2i", 0.2148, 0.7961, 0.0321], ["Cl", "2i", 0.1654, 0.1924, 0.1163], ["Cl", "2i", 0.2614, 0.0176, 0.7015]], "relaxed_in": "r²SCAN+rVV10", "starting_structure": "a measured one from the Crystallography Open Database"}, "ground_state": {"method": "r²SCAN+rVV10", "program": "dft", "energy_above_hull_meV_per_atom": 145, "magnetic_order": "none"}, "notes_on_the_results": {"notes": ["Every transition is moved up by 1.65 eV, which without the coupling would make the least direct gap 4.28 eV, as in HSE06. The coupling narrows r²SCAN's least direct gap by 0.27 eV, to 2.36 eV, which the shift makes 4.01 eV. It narrows r²SCAN's band gap by 0.27 eV, and the same change turns the 4.26 eV in HSE06 into 3.99 eV.", "Direct absorption that is under 1 per μm, but can still matter in a thick piece, begins at the least direct gap of 4.01 eV.", "Some polarisation reaches 1 per μm at 4.34 eV, and at 5.20 eV all of them do, a spread of 0.86 eV. The first polarisation lies at 48° from c and the last at 55° from a, 90° apart.", "Up to 11 eV, the mean ε₂, smoothed by 0.1 eV, has peaks of 0.75 at 4.6 eV, 2.9 at 7.0 eV and 2.0 at 9.6 eV.", "Without the coupling, by the same functional and shift, absorption would reach 1 per μm at 4.56 eV, which is 0.30 eV above its band gap of 4.26 eV; the spread between polarisations would be 0.73 eV; the index at 589 nm would be 1.76; the Abbe number would be 32.0; a film's efficiency would be 0.0%.", "Local fields, which are strong in a molecule or a molecular ion, would lower the index most along its bonds, and can halve the birefringence, though they hardly changed a carbonate's. With an empty 5f shell, the real absorption can begin far under HSE06's gap. UO₃'s begins about 1 eV under it (Wei et al., Chem. Sci. 16, 6744, 2025), and uranyl salts absorb from 2.5 eV (Skrodzki et al., Sci. Rep. 8, 11629, 2018), though our HSE06 gives UO₂F₂ a gap of 5.0 eV. r²SCAN misplaces the f levels of uranium, so the transitions from or to them are unreliable.", "A uranyl group also absorbs light from about 2.5 eV (Skrodzki et al., 2018, Sci. Rep. 8, 11629), by an excitation within the group, which a band gap leaves out."]}, "run_times": {"this_property": ["r²SCAN single point, 2 runs (35 atoms): 10 s (36 k-points) and 14 s (120 k-points) on 16 vCPUs (AMD EPYC).", "r²SCAN single point with band energies, 2 runs (35 atoms, 36 k-points): 13 s (bands at 46 k-points) and 17 s (bands at 126 k-points) on 16 vCPUs.", "HSE06 single point with band energies (35 atoms, 36 k-points, bands at 7 k-points): 3.0 min on 32 vCPUs (AMD EPYC).", "r²SCAN+SOC single point with band energies (35 atoms, 36 k-points, with a search for the band edges over many further k-points): 21 s on 16 vCPUs (AMD EPYC).", "r²SCAN+SOC single point with independent-particle optics (35 atoms, 48 k-points, 384-point k-mesh for the optics, 214 empty bands): 35 min on 32 vCPUs (AMD EPYC).", "r²SCAN single point with independent-particle optics, 2 runs (35 atoms, 48 k-points, 170 bands): 31 s (k·p interpolation between the k-points) and 74 s (384-point k-mesh for the optics) on 16 vCPUs (AMD EPYC).", "Together these used 21 vCPU-hours."]}}